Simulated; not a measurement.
{"formula": "TiFePt6", "space_group": "P4/mmm", "property": "plasma frequency and Fermi velocity", "method": {"name": "r²SCAN", "program": "The DFT code and BoltzTraP2 26.3.1", "known_error": "In our tests on 28 metals, its plasma frequencies missed the measured ones by 13% in the median and were mostly too high, most of all in the magnets Fe and FeSn, at 1.7 and 2.6 times the measured."}, "notes": ["BoltzTraP2 interpolated the bands from 2663 irreducible k-points. The sums over the Fermi surface are at 300 K, without spin–orbit coupling, averaged over magnetic domains. The plasma frequency is Drude's, unscreened. All electrons are taken to have one mean free path λ, which isn't calculated. Correlations that make electrons heavier are left out.", "These are the figures of the magnetic order that is given, and can change much with that order.", "The remaining notes are on the crystal's structure and ground state.", "r²SCAN can give a metal moments that are too large, or that the real one lacks, and can choose the wrong order."], "values": {"plasma_frequency_eV": 3.08, "rms_fermi_velocity_1e5_m_per_s": 3.35, "resistivity_times_mean_free_path_1e-16_ohm_m2": 19.5, "lowest_plasma_frequency_eV": 2.94, "highest_plasma_frequency_eV": 3.14, "resistivity_times_mean_free_path_along_best_axis_1e-16_ohm_m2": 18.5, "resistivity_times_mean_free_path_along_worst_axis_1e-16_ohm_m2": 21.7}, "structure": {"cell": {"a": 3.9, "c": 7.81}, "sites": [["Ti", "1a", 0, 0, 0], ["Fe", "1b", 0, 0, 0.5], ["Pt", "1c", 0.5, 0.5, 0], ["Pt", "1d", 0.5, 0.5, 0.5], ["Pt", "4i", 0, 0.5, 0.2487]], "relaxed_in": "r²SCAN", "starting_structure": "a calculated one from the Alexandria database"}, "ground_state": {"method": "r²SCAN", "program": "dft", "energy_above_hull_meV_per_atom": 0, "magnetic_order": "antiferromagnetic"}, "notes_on_the_results": {"notes": ["The plasma frequency is 3.14 eV in the ab plane and 2.94 along c, with a root mean square of 3.08. On their own k-mesh, these sums have 0.48 states per eV and atom at the Fermi level.", "The resistivity times λ is 18.5 × 10⁻¹⁶ Ω m² in the ab plane and 21.7 along c, with a harmonic mean of 19.5."]}, "run_times": {"this_property": ["r²SCAN single point with band energies, 19 runs (16 atoms, 400 k-points, spin-polarised): from 50 s (bands at 63 k-points) to 93 s (bands at 333 k-points) on 16 vCPUs (AMD EPYC), summing to 23 min.", "BoltzTraP2, band interpolation and Boltzmann transport, 5 runs (16 atoms, 22 bands): from 4 s (63 irreducible k-points) to 54 s (2,663 irreducible k-points) on 4 vCPUs (AMD EPYC), summing to 86 s.", "Together these used 6.1 vCPU-hours."]}}